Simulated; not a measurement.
{"material": "amorphous SiO₂/largely crystalline HfO₂ with an oxide layer of 50% Dy and 50% Zr, at 10.9×10¹⁴ cations/cm²", "family": "thinner and thicker dipole layers between amorphous silica and largely crystalline hafnia", "design": {"dopant": "Dy", "codopant": "Zr", "share": 50, "cations": 12}, "added_cations_1e14_per_cm2": {"Dy": 5.44, "Zr": 5.44}, "method": "Learned potentials made this structure. NEP89 quenched the two films, and PET-MAD relaxed them, and then, with every mass set to 25 u, melted the middle of the stack at 5000 K, held it at 3200 K for 4.5 ps, cooled it to 1400 K in 9 ps and then to 100 K, and relaxed it. r²SCAN in our DFT code at 500 eV (PAW, Γ point, dipole correction) then relaxed it for up to 12 steps, towards 0.12 eV/Å. Atoms tagged 0 stayed where the potentials put them, and those tagged 2 moved as one body. The undoped stacks' and crystalline oxides' values were calculated beforehand in our DFT code, with the same PAW files. A threshold shift is the vacuum step of a blank, which is the same stack with a layer of HfO₂, less this stack's. The learned potential is poor for open 4f shells, so it melted Y in place of Dy, and only the DFT relaxation tells the two apart. There Dy is trivalent, with its 4f electrons held in the core, so their levels are left out of the gap. The blank's layer has as many cations as this one. What HSE06 adds to the blank is taken from a blank with eight. No cell was tested for whether bonds still join the silica to the hafnia.", "check_against_measurements": "At this dose the method failed its check. With La, Al and Y, mean shifts from the blank were 0.37 V off, where predicting no shift gives 0.29, though the three came out in the measured order. From the stack with no layer, which wasn't the check's zero, they were 0.20 V off. The measured values were interpolated or scaled from other doses, and the other elements and quantities are unchecked at this one. Measured with Dy alone, in other stacks: about −0.25 V from a 1 nm cap, of which an unknown share reached the interface (Van Elshocht et al., Journal of Vacuum Science and Technology B 27, 209, 2009). No measured shift was compared for Zr.", "limits": "There is no silicon channel, gate metal or fixed charge, and the layer was put at the interface by hand. The potentials have no explicit long-range electrostatics. PET-MAD's energies favour large dipoles more than r²SCAN's do, so it probably exaggerates differences between layers. The slab's free faces can set its gap. The melt's height is fixed by an assumed volume for each oxide, which the added thickness mostly repeats.", "note": "This is one small glass. Its step scatters from glass to glass by 0.6 to 1.2 V, depending on the layer, so only the mean of many is a prediction. A state's shares are as our DFT code divides it among the atoms, and another division would give other shares.", "caution": "Some of these results are doubtful; see the notes after them.", "zero_of_the_shifts": "The blank only adds HfO₂ to HfO₂, which should shift nothing, yet its vacuum step lies 0.41 ± 0.05 V from that of the stack with no layer, for an unknown cause. So the zero of these shifts is unsure by about that much, and those from the blank were mostly more negative than the measured ones. This layer's mean shift is negative from the blank and positive from the stack with no layer, so the calculation doesn't show which way it moves a threshold.", "threshold_shift_of_all_cells_V": {"mean": -0.297, "standard_error": 0.068, "cells": 128, "mean_from_the_stack_with_no_layer": 0.113}, "r2SCAN": {"vacuum_step_hafnia_less_silica_eV": -1.39, "slab_gap_eV": 4.108, "highest_filled_state_shares": {"Si": 0.01, "O": 0.95, "Hf": 0.02, "Dy": 0.01, "Zr": 0.0}, "lowest_empty_state_shares": {"Si": 0.0, "O": 0.38, "Hf": 0.16, "Dy": 0.05, "Zr": 0.41}, "threshold_shift_V": -0.603, "largest_force_left_eV_per_angstrom": 0.566, "dopants": {"Dy": {"effective_coordination_number": 5.48, "oxygen_bond_angstrom": 2.277, "share_of_its_oxygens_on_Si": 0.39, "share_of_its_oxygens_on_Hf": 0.46}, "Zr": {"effective_coordination_number": 5.44, "oxygen_bond_angstrom": 2.105, "share_of_its_oxygens_on_Si": 0.04, "share_of_its_oxygens_on_Hf": 0.74}}, "Si_O_Si_bridges": 42, "oxygens_on_one_Si": 12, "O_O_bonds": 0}, "structure_from_the_learned_potentials": {"cell_angstrom": [10.5, 10.5, 31.0], "elements": "Si Si Si O O Si O Si O O O O O Si O Si O Si O O O Si O O Si O O O O O Si Si Si O Si Si O Si O O O O Si O Si O O O O O Si Si O O O Si Si O O O Si O O Si O O O O O O O O O O Hf O Hf Hf Hf O O Hf O O O O O O Hf Hf O Hf Hf O O Hf Hf O O Hf Hf Hf O O O Hf O Hf O Hf Hf O O O O O Hf O O Hf O O O O O O O O O O Hf O O O O O Hf O O Hf O O O Hf O Dy Zr Dy O O Zr O O O O Zr Dy O O O Zr O Zr O Dy O O Dy Dy O O O O O O O Zr", "tags": "011111111000010101011101111100100011001111100111110000000001000010010111211122221121122112212122121221212111221211121122111121211211222121222221111111111111111111111111111111111", "positions_angstrom": [[6.223, 4.49, 6.782], [5.351, 4.417, 9.527], [8.774, 2.541, 11.267], [9.585, 10.046, 16.143], [9.028, 8.058, 13.378], [3.256, 4.158, 13.155], [1.156, 4.735, 9.568], [0.173, 8.018, 13.107], [5.547, 8.881, 18.611], [4.187, 0.811, 6.131], [7.568, 8.087, 6.233], [6.368, 3.982, 8.309], [7.666, 4.291, 6.034], [2.518, 5.31, 10.189], [9.73, 7.758, 7.714], [5.439, 0.309, 11.779], [4.166, 2.169, 8.325], [8.395, 0.686, 16.077], [9.373, 4.705, 7.968], [7.512, 3.28, 12.06], [4.689, 9.798, 12.804], [3.968, 8.443, 12.064], [4.89, 8.663, 6.586], [2.698, 9.111, 11.289], [7.728, 7.113, 12.852], [6.054, 5.698, 10.186], [7.522, 7.407, 11.255], [6.711, 10.13, 11.051], [3.679, 10.112, 8.425], [10.27, 10.38, 7.441], [7.446, 0.105, 9.648], [9.988, 9.17, 8.455], [6.169, 7.696, 7.042], [6.127, 0.39, 8.606], [6.27, 7.287, 10.21], [5.911, 3.112, 12.141], [9.416, 6.224, 5.684], [9.2, 7.764, 6.179], [9.766, 2.071, 12.435], [2.404, 2.834, 13.482], [3.737, 7.453, 13.252], [0.308, 8.212, 11.488], [1.554, 8.325, 10.445], [8.571, 9.499, 9.132], [10.389, 3.931, 8.981], [3.799, 4.863, 9.257], [8.203, 1.44, 10.174], [9.52, 3.566, 10.274], [2.275, 6.911, 10.105], [0.81, 9.155, 14.081], [9.216, 4.729, 6.338], [3.746, 9.859, 6.804], [6.428, 7.874, 8.665], [5.076, 3.48, 6.176], [2.205, 9.547, 6.264], [0.645, 10.102, 6.108], [0.906, 2.618, 6.439], [0.977, 9.071, 9.075], [0.717, 1.18, 5.636], [5.362, 3.226, 10.629], [3.995, 2.358, 6.705], [5.842, 6.102, 6.743], [2.51, 2.918, 6.313], [4.596, 0.791, 9.087], [4.382, 0.787, 10.664], [0.59, 2.769, 8.059], [10.373, 3.712, 5.762], [4.974, 7.986, 10.878], [10.183, 8.895, 5.413], [6.564, 7.76, 13.796], [7.692, 0.893, 17.552], [2.816, 4.803, 11.711], [9.784, 4.691, 23.765], [0.742, 3.188, 21.668], [6.298, 1.633, 21.487], [3.12, 9.962, 19.107], [1.035, 0.556, 24.058], [6.284, 8.464, 25.155], [2.78, 3.218, 25.157], [6.284, 9.938, 23.765], [4.196, 8.453, 21.351], [10.108, 8.933, 21.413], [6.283, 1.966, 23.572], [3.088, 6.983, 19.185], [4.93, 3.203, 21.527], [4.532, 1.921, 25.53], [1.034, 1.926, 25.53], [0.288, 5.305, 19.19], [6.321, 4.652, 21.109], [9.783, 3.22, 25.157], [2.785, 9.941, 23.771], [9.812, 1.673, 21.222], [6.28, 3.217, 25.157], [7.201, 10.379, 15.257], [1.034, 7.174, 25.531], [9.787, 8.469, 25.159], [6.042, 7.656, 21.463], [2.784, 1.968, 23.572], [7.798, 5.864, 21.949], [4.533, 0.554, 24.057], [4.531, 5.803, 24.05], [0.944, 8.994, 16.143], [6.287, 7.215, 23.568], [2.913, 4.717, 20.399], [8.029, 1.922, 25.528], [2.741, 3.061, 21.528], [8.124, 7.996, 17.934], [3.259, 5.021, 18.383], [8.034, 7.171, 25.524], [1.033, 5.808, 24.054], [2.887, 10.148, 21.093], [1.03, 4.368, 25.583], [6.261, 1.03, 19.589], [4.694, 5.951, 21.942], [5.726, 1.579, 12.743], [4.532, 4.362, 25.578], [1.326, 5.869, 15.286], [1.572, 8.52, 21.222], [9.79, 1.97, 23.573], [2.784, 8.467, 25.157], [2.606, 10.113, 16.598], [8.941, 2.082, 15.464], [1.722, 4.878, 17.174], [7.724, 3.211, 21.376], [8.032, 4.364, 25.579], [6.306, 6.414, 19.876], [9.786, 9.941, 23.77], [4.93, 8.546, 16.063], [9.648, 10.355, 20.164], [6.283, 4.688, 23.765], [2.809, 6.776, 21.238], [3.969, 3.096, 18.251], [4.535, 7.169, 25.524], [2.782, 7.218, 23.57], [9.794, 7.22, 23.571], [3.088, 5.141, 14.461], [8.032, 5.803, 24.052], [0.949, 0.404, 21.94], [2.78, 4.69, 23.768], [8.033, 0.553, 24.057], [4.536, 9.611, 25.582], [8.032, 9.613, 25.583], [1.036, 9.616, 25.587], [2.904, 1.283, 18.029], [6.658, 3.726, 16.609], [8.276, 4.49, 15.231], [6.741, 5.662, 17.876], [0.405, 2.309, 14.186], [9.649, 7.355, 20.356], [0.031, 4.224, 15.234], [10.482, 3.736, 17.924], [4.953, 4.023, 13.099], [8.034, 5.632, 13.391], [9.745, 2.829, 19.543], [2.663, 1.629, 20.186], [7.25, 9.669, 19.005], [5.003, 10.386, 15.123], [10.206, 7.184, 16.07], [1.131, 5.942, 22.0], [4.524, 0.567, 21.963], [6.029, 2.374, 17.904], [2.439, 7.433, 16.15], [3.689, 8.439, 17.778], [7.366, 8.979, 20.891], [4.847, 6.665, 14.939], [1.229, 2.129, 17.437], [4.73, 5.937, 17.342], [8.058, 8.21, 15.555], [9.866, 5.024, 21.163], [8.844, 5.086, 17.515], [6.372, 4.023, 19.156], [4.722, 1.137, 16.887], [7.0, 6.284, 15.952], [0.743, 6.576, 13.534], [8.096, 0.761, 22.012], [0.777, 8.474, 18.103], [9.975, 7.054, 18.326]]}, "structure_after_r2SCAN": {"cell_angstrom": [10.5, 10.5, 31.0], "elements": "Si Si Si O O Si O Si O O O O O Si O Si O Si O O O Si O O Si O O O O O Si Si Si O Si Si O Si O O O O Si O Si O O O O O Si Si O O O Si Si O O O Si O O Si O O O O O O O O O O Hf O Hf Hf Hf O O Hf O O O O O O Hf Hf O Hf Hf O O Hf Hf O O Hf Hf Hf O O O Hf O Hf O Hf Hf O O O O O Hf O O Hf O O O O O O O O O O Hf O O O O O Hf O O Hf O O O Hf O Dy Zr Dy O O Zr O O O O Zr Dy O O O Zr O Zr O Dy O O Dy Dy O O O O O O O Zr", "tags": "011111111000010101011101111100100011001111100111110000000001000010010111211122221121122112212122121221212111221211121122111121211211222121222221111111111111111111111111111111111", "positions_angstrom": [[6.223, 4.49, 6.782], [5.376, 4.383, 9.537], [8.885, 2.459, 11.292], [9.702, 10.104, 15.713], [9.042, 7.974, 13.191], [3.34, 4.079, 13.053], [1.16, 4.751, 9.53], [0.165, 7.833, 12.885], [5.63, 8.714, 18.735], [4.187, 0.811, 6.131], [7.568, 8.087, 6.233], [6.368, 3.982, 8.309], [7.666, 4.291, 6.034], [2.558, 5.258, 10.119], [9.73, 7.758, 7.714], [5.413, 0.302, 11.72], [4.166, 2.169, 8.325], [8.457, 0.676, 15.731], [9.373, 4.705, 7.968], [7.618, 3.127, 12.178], [4.627, 9.77, 12.681], [3.917, 8.422, 11.95], [4.89, 8.663, 6.586], [2.638, 9.094, 11.214], [7.721, 7.11, 12.615], [6.0, 5.69, 10.221], [7.558, 7.477, 11.05], [6.691, 10.13, 11.025], [3.679, 10.112, 8.425], [10.27, 10.38, 7.441], [7.455, 0.103, 9.641], [9.988, 9.17, 8.455], [6.169, 7.696, 7.042], [6.127, 0.39, 8.606], [6.234, 7.275, 10.152], [6.006, 3.052, 12.145], [9.416, 6.224, 5.684], [9.2, 7.764, 6.179], [9.919, 1.98, 12.405], [2.555, 2.73, 13.404], [3.698, 7.417, 13.12], [0.271, 8.022, 11.281], [1.57, 8.244, 10.349], [8.571, 9.499, 9.132], [10.389, 3.931, 8.981], [3.827, 4.772, 9.197], [8.246, 1.407, 10.191], [9.549, 3.535, 10.289], [2.377, 6.871, 10.028], [0.893, 8.953, 13.791], [9.216, 4.729, 6.338], [3.746, 9.859, 6.804], [6.428, 7.874, 8.665], [5.076, 3.48, 6.176], [2.205, 9.547, 6.264], [0.645, 10.102, 6.108], [0.906, 2.618, 6.439], [0.977, 9.071, 9.075], [0.717, 1.18, 5.636], [5.512, 3.18, 10.618], [3.995, 2.358, 6.705], [5.842, 6.102, 6.743], [2.51, 2.918, 6.313], [4.596, 0.791, 9.087], [4.34, 0.824, 10.65], [0.59, 2.769, 8.059], [10.373, 3.712, 5.762], [4.946, 8.002, 10.783], [10.183, 8.895, 5.413], [6.557, 7.78, 13.54], [7.745, 0.825, 17.206], [2.889, 4.71, 11.615], [9.687, 4.756, 23.229], [0.647, 3.202, 21.139], [6.181, 1.687, 20.981], [3.137, 9.954, 18.632], [0.938, 0.621, 23.522], [6.187, 8.529, 24.619], [2.683, 3.283, 24.621], [6.187, 10.003, 23.229], [4.029, 8.524, 20.916], [9.886, 8.896, 20.989], [6.186, 2.031, 23.036], [3.137, 6.949, 18.776], [4.845, 3.257, 21.048], [4.435, 1.986, 24.994], [0.937, 1.991, 24.994], [0.21, 5.289, 18.704], [6.294, 4.68, 20.681], [9.687, 3.285, 24.621], [2.688, 10.006, 23.235], [9.703, 1.716, 20.691], [6.184, 3.282, 24.62], [7.26, 10.378, 14.912], [0.937, 7.239, 24.994], [9.69, 8.534, 24.623], [5.914, 7.734, 20.696], [2.687, 2.033, 23.036], [7.777, 5.855, 21.456], [4.436, 0.619, 23.52], [4.434, 5.868, 23.514], [1.017, 8.989, 15.825], [6.19, 7.28, 23.032], [2.822, 4.705, 19.955], [7.933, 1.986, 24.992], [2.648, 3.027, 21.01], [8.19, 8.179, 17.536], [3.323, 4.952, 17.998], [7.938, 7.236, 24.988], [0.936, 5.872, 23.518], [2.748, 10.142, 20.596], [0.933, 4.433, 25.047], [6.243, 0.945, 19.149], [4.66, 6.046, 21.372], [5.706, 1.53, 12.734], [4.435, 4.427, 25.042], [1.369, 5.864, 15.035], [1.423, 8.538, 20.75], [9.693, 2.035, 23.037], [2.688, 8.532, 24.621], [2.714, 10.091, 16.098], [8.955, 2.124, 15.222], [1.779, 4.807, 16.841], [7.735, 3.229, 20.845], [7.935, 4.429, 25.043], [6.389, 6.28, 19.334], [9.689, 10.006, 23.234], [5.162, 8.485, 15.916], [9.457, 10.304, 19.635], [6.186, 4.753, 23.229], [2.697, 6.828, 20.788], [3.942, 3.03, 17.774], [4.438, 7.234, 24.988], [2.686, 7.283, 23.034], [9.697, 7.285, 23.035], [3.139, 5.106, 14.303], [7.936, 5.868, 23.516], [0.807, 0.443, 21.399], [2.684, 4.755, 23.232], [7.936, 0.618, 23.521], [4.439, 9.676, 25.046], [7.935, 9.678, 25.046], [0.939, 9.681, 25.051], [2.87, 1.264, 17.523], [6.64, 3.633, 16.162], [8.292, 4.394, 14.777], [6.755, 5.445, 17.423], [0.589, 2.176, 14.212], [9.618, 7.303, 19.921], [0.061, 4.185, 15.024], [10.473, 3.732, 17.391], [5.047, 4.01, 13.051], [7.95, 5.592, 13.014], [9.749, 2.699, 18.938], [2.511, 1.632, 19.622], [7.447, 9.714, 18.735], [5.04, 10.299, 14.86], [10.26, 7.159, 15.761], [1.031, 5.956, 21.49], [4.388, 0.657, 21.422], [6.047, 2.28, 17.488], [2.508, 7.408, 15.899], [3.828, 8.384, 17.493], [7.559, 8.824, 20.628], [4.922, 6.591, 14.697], [1.242, 2.061, 16.703], [4.765, 5.889, 16.937], [8.049, 8.225, 15.266], [9.775, 5.027, 20.673], [8.807, 4.997, 17.081], [6.259, 3.882, 18.747], [4.75, 1.05, 16.552], [7.066, 6.222, 15.57], [0.692, 6.362, 13.252], [7.974, 0.79, 21.475], [0.759, 8.52, 17.769], [9.974, 7.076, 17.918]]}, "notes_on_the_results": {"known_limit": "Where our DFT code holds a lanthanide's 4f shell in the core, it uses pslibrary's PAW files with an added f projector. That projector was set by agreement with VASP, so a repeat in VASP isn't wholly independent. "}, "run_times": ["melt and quench of 2 cells with the learned potential PET-MAD, 64 runs (177 atoms): 2,281 to 5,021 s each on 4 vCPUs (AMD EPYC, Intel Xeon).", "r²SCAN relaxation in our DFT code, 128 runs (177 atoms): 111 to 1,542 s each on 16 vCPUs (AMD EPYC, Intel Xeon).", "HSE06 single point in our DFT code, 4 runs (177 atoms): 526 to 774 s each on 16 vCPUs (AMD EPYC)."]}